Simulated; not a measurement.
{"formula": "BaSm2PdO5", "space_group": "P4/mbm", "property": "refractive index and optical absorption", "method": {"name": "r²SCAN by independent particles, moved to HSE06's gap, without excitons, local fields, phonons or spin–orbit coupling", "program": "our DFT code"}, "notes": ["The 4f electrons of Sm are held in the core, so every transition from or to them is missing, and the real crystal can absorb light below these onsets.", "If this gap lies between the filled and the empty d levels of Pd, excitations within that shell can absorb light far below it.", "The onsets share the error of HSE06's gap. We have no test on such crystals, and in our tests on nine compounds of Pd, Pt or Ir without moments, none an oxide, fluoride or chloride, HSE06 missed the measured gap by 0.3 eV on average, either way.", "Coordinates of k are in the reciprocal axes of the conventional cell.", "The remaining notes are on the crystal's structure and ground state.", "Sm is calculated as trivalent, with its 4f electrons held in the core, so their moment and levels are left out. Its PAW file is pslibrary's, regenerated with an added f projector that was set by agreement with VASP.", "Sm's empty 4f level may really lie below the conduction band, and narrow the gap.", "The gap in r²SCAN is usually too narrow, unless a real 4f level lies inside it."], "values": {"refractive_index_at_long_wavelengths": 2.16, "electronic_permittivity": 4.65, "refractive_index_at_589_nm": 2.21, "refractive_index_at_589_nm_by_polarisation": {"across c": 2.19, "along c": 2.27}, "birefringence_at_long_wavelengths": 0.065, "birefringence_at_589_nm": 0.08, "abbe_number": 29, "onset_of_direct_absorption_at_1_per_μm_eV": 4.15, "onset_above_band_gap_eV": 0.12, "onset_of_direct_absorption_at_10_per_μm_eV": 4.26, "direct_absorption_at_589_nm_per_μm": 0, "efficiency_of_an_ideal_solar_cell_0.5_μm_thick_by_direct_absorption_percent": 0.0}, "structure": {"cell": {"a": 6.665, "c": 5.894}, "sites": [["Ba", "2a", 0, 0, 0], ["Sm", "4h", 0.1727, 0.6727, 0.5], ["Pd", "2d", 0, 0.5, 0], ["O", "2b", 0, 0, 0.5], ["O", "8k", 0.3592, 0.8592, 0.2534]], "relaxed_in": "r²SCAN", "starting_structure": "a measured one from the Crystallography Open Database"}, "ground_state": {"method": "r²SCAN", "program": "our DFT code", "energy_above_hull_meV_per_atom": 0, "magnetic_order_without_4f_moments": "none"}, "notes_on_the_results": {"notes": ["Every transition is moved up by 1.41 eV, which makes the least direct gap 4.13 eV, as in HSE06. The band gap in HSE06 is 4.03 eV, and without phonons nothing is absorbed between the two.", "The transition across r²SCAN's least direct gap, at a point near k = (0.2, 0.2, 0.42), is forbidden or nearly so: its Kane energy 2|p|²/m is under 0.01 eV. The first transition at that point whose mean Kane energy is 1 eV or more lies 2.28 eV higher.", "The polarisations' onsets lie close together: their spread, from where one reaches 1 per μm to where all do, is 0.05 eV.", "Up to 11 eV, the mean ε₂, smoothed, has 5 peaks, of which the lowest in energy and the most prominent are 1.2 at 4.5 eV, 6.7 at 6.3 eV, 6.0 at 7.3 eV and 6.1 at 10.2 eV."], "on_the_method": {"known_error": "We have no test with 4f electrons held in the core, and in our tests on 54 other crystals with direct gaps over 1.2 eV, it missed the refractive index measured below the gap by 3% on average."}}, "run_times": {"this_property": ["Our DFT code, HSE06 single point with band energies (18 atoms, 36 k-points, bands at 7 k-points): 4.1 min on 16 vCPUs (AMD EPYC).", "Our DFT code, r²SCAN single point with independent-particle optics, 2 runs (18 atoms, 72 k-points): 22 s (1 k-point for the optics, 69 empty bands) and 5.5 min (96 empty bands) on 4 vCPUs (AMD EPYC).", "Together these used 89 vCPU-minutes."]}}